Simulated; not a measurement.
{"formula": "SnTa(PO4)3", "space_group": "R3c", "property": "large polarons", "method": {"name": "r²SCAN, by Fröhlich's model and Feynman's solution of it, from the band masses, the Born charges and the vibrations at Γ", "program": "dft", "known_error": "In our tests on six simple semiconductors and halides, the electrons' coupling lay within 20% of the value that follows from measurements in five (listed by Devreese, arXiv:cond-mat/0004497) and was half of it in CuCl (whose measured phonon we took from memory), and holes, edges of d or f bands and compounds of Pb, Bi or Po weren't tested."}, "notes": ["Spin–orbit coupling is left out. Where an edge is made of the levels of Sn or Ta, other than s levels, it can change that carrier's mass severalfold, and the other values change with the mass.", "Masses are in electron masses, at the polar phonons' energy from each band edge, and α is the Fröhlich coupling. The model leaves out short-range forces, which can trap a carrier whatever its α.", "Here k is in the reciprocal vectors of the cell that is given.", "The remaining notes are on the crystal's structure and ground state.", "In a wide-gap oxide of Ti, V, Nb, Ta, Mo or W, the gap in r²SCAN is typically 0 to 15% below the measured edge of absorption, by our tests."], "caution": "Some of these results are doubtful; see the notes after them.", "structure": {"cell": {"a": 8.667, "c": 22.494}, "sites": [["Sn", "6a", 0, 0, -0.0002], ["Ta", "6a", 0, 0, 0.212], ["P", "18b", 0.002, 0.2861, 0.1046], ["O", "18b", 0.0377, 0.2012, 0.7609], ["O", "18b", 0.0401, 0.2094, 0.0498], ["O", "18b", 0.1566, 0.4716, 0.1138], ["O", "18b", 0.1674, 0.4683, 0.826]], "relaxed_in": "r²SCAN", "starting_structure": "a calculated one from the Materials Project"}, "values": {"electron_frohlich_coupling": null, "electron_polaron_binding_meV": null, "electron_polaron_mass_m_e": null, "hole_frohlich_coupling": null, "hole_polaron_binding_meV": null, "hole_polaron_mass_m_e": null, "mean_longitudinal_polar_phonon_meV": null}, "ground_state": {"method": "r²SCAN", "program": "dft", "energy_above_hull_meV_per_atom": 0, "magnetic_order": "none"}, "notes_on_the_results": {"notes": ["A vibration at Γ is imaginary, at 48i cm⁻¹, so the crystal would distort. That vibration's kinetic energy is 96% O.", "ε∞ is 2.85. What follows is for the undistorted crystal, and leaves out any vibration that stays imaginary with the long wave's own field. By the others, 1/ε∞ − 1/ε₀, as a mean over directions, is 0.233. The longitudinal polar modes that screen most lie between 32 and 156 meV. One mean stands for them only roughly. Of all this, only ε∞ counts as a value.", "Electrons, at the zone-boundary point k = (0, 0.5, 1): the conductivity mass is 2.0, and α uses ⟨√m⟩² = 2.4. Summed over the polar modes, α is 5.18, and with a mean phonon of 75 meV the length √(ħ/2mω) is 4.6 Å. The polaron is bound by 418 meV, and its mass is 11. With the band's anisotropy, the coupling is taken to add to the polaron's mass as α = 5.69 would in a round band. By direction and band, the masses run from about 1.5 to 9.2 or more, so one mass stands for them only roughly. The polaron's mass is unsure, since at so strong a coupling it rises steeply with any error in α, and the carrier may trap itself. None of these numbers for the electrons counts as a value, since the crystal would distort.", "Holes, at Γ: the conductivity mass is 3.4, and α uses ⟨√m⟩² = 3.6. Summed over the polar modes, α is 6.34, and with a mean phonon of 75 meV the length √(ħ/2mω) is 3.8 Å. The polaron is bound by 536 meV, and its mass is 43. The polaron's binding and mass are unsure, since so strongly coupled a carrier may well trap itself and hop, which a large polaron's model doesn't describe. None of these numbers for the holes counts as a value, since the crystal would distort."]}, "run_times": {"this_property": ["r²SCAN DFPT Γ-point phonons, permittivity and Born charges with their ground state (34 atoms, 25 k-points, further k-points of its own for the field's response): 1.9 min on 16 vCPUs (Intel Xeon).", "r²SCAN single point with band energies, 2 runs (34 atoms, 25 k-points): 54 s (bands at 98 k-points) and 64 s (bands at 56 k-points) on 16 vCPUs (Intel Xeon).", "Together these used 61 vCPU-minutes."]}}